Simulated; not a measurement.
{"property": "formation energy and charge levels of a defect in a 2D semiconductor or insulator", "host": "monolayer PdSe₂ (pentagonal)", "formula": "PdSe2", "defect": "an adatom of K", "symbol": "K_ad", "series": ["Adatoms on monolayer PdSe₂, with what is put in changing", "Monolayers with K as an adatom, with the host changing"], "method": "Plane-wave PAW DFT in our DFT code, on a free-standing monolayer that repeats only in its plane, with no symmetry and no vibrations. r²SCAN+rVV10 made 104 rough relaxations in a cell of 48 sites at one k-point, from different sites, remade bonds, random moves and net spins, and from the lowest neutral shapes among 120 relaxations in the learned potential PET-MAD and in another. r²SCAN+rVV10 relaxed the lowest few at each charge in the main cell of 72 sites at Γ, and HSE06, which has no dispersion here, relaxed the lowest few of those, and each charge's shape at the next. r²SCAN+rVV10 also tried HSE06's lowest. rev-vdW-DF2 relaxed only r²SCAN+rVV10's lowest, or failing that HSE06's. Each of these three functionals has its own lattice, which is held. Forces were brought under 0.025 eV/Å. The charges from −2 to +2 were tried. The screened hybrid is a single point on HSE06's structure. It is r²SCAN with a share of exact exchange that follows the sheet's calculated screening, from 7% at short range to 100% at long range. Spin–orbit coupling is only in the values that name it, which are single points with any moment along the normal. Each listed charge's lowest state in the main cell was tested by our DFT code's search for lower electronic states. A charged cell is corrected to a lone defect by our own form of the dielectric-slab correction (after Komsa and others, Phys. Rev. X 4, 031044), with r²SCAN+rVV10's static polarisabilities and the far atoms' potentials.", "lab_check_and_known_error": "This kind missed its lab check for levels, sites and ionisation energies, and passed it for the type of doping. The levels were measured by tunnelling in Mo and W dichalcogenides on substrates, while these sheets are free, and are themselves uncertain by 0.1 to 0.35 eV. With spin–orbit shifts added, HSE06's one-electron levels missed 21 measured depths by 0.30 eV on average (14% of the gap, against a mark of 10%), mostly by being shallower, and ordered 87% of clearly different pairs rightly. Its charge transition levels missed 12 by 0.29 eV (15%), the screened hybrid's by 0.27 (14%), and both ordered only 55% rightly. HSE06 had the measured type of doping in 24 of 26 cases, and the site, shape or spin in 10 of 14, some of them measured on thicker crystals, and two hosts' ionisation energies missed by 3% on average. Before doubtful measurements were set aside those were 25 of 29, 10 of 15 and, for three hosts, 6%. No formation energy was checked against a measurement. In r²SCAN+rVV10, and mostly in Mo and W dichalcogenides, a cell about twice as large moved formation energies and levels by 0.02 eV on average (under 1% of the mean energy or gap), though a shallow carrier's can move by 0.2. In that functional VASP repeated 49 formation energies to 0.02 eV on average (0.7% of their mean size), and 99 levels to under 0.01 eV (0.3% of the gap). In 59 cases from across this kind, a search with three times the starts found an HSE06 state that was over 0.1 eV lower (4% of a typical gap) at 10 of 195 charges, by up to 0.85 eV, though at none in a Mo or W dichalcogenide.", "definitions": "A defect counts as named while its guests stay near their sites and no other atom leaves its own by most of a bond. Other defects of the same atoms, such as swaps, weren't searched in full. Charge transition levels are thermodynamic, between the lowest shapes and spins found at each charge, and include the weakly screened energy of charging a sheet in vacuum. Of the band gaps, only the screened hybrid's and G₀W₀'s have that energy too, so a level just beyond another method's edge (a negative depth) can be inside a free sheet's gap. The screened hybrid's depths can be a few tenths of an eV too large, as its gap is mostly wider than G₀W₀'s and lacks spin–orbit coupling. A substrate or a dielectric would narrow the gap, and make donors and acceptors shallower. A carrier spreads over the cell if its mean weight on the outer half of the atoms is over 60% of that on all. A charge that is only such a carrier isn't counted, and a method that doesn't hold a charge has no value for its levels. A defect that is positive at mid-gap acts as a donor, and one that is negative as an acceptor, while a neutral one may still be a deep trap. There two charges are given where a level lies within 0.1 eV, and a neutral defect's spread carrier counts as given up. The screening length is 2π times the in-plane polarisability. One-electron levels are Kohn–Sham eigenvalues above that method's valence band, aligned by the far atoms with no charge correction. They're among the ten bands on either side of the last filled one, less those that spread over the cell. Without spin or spin–orbit coupling each holds two electrons. HSE06's solid reservoirs have r²SCAN+rVV10's cells, which are scaled to its own minimum unless they hold layers, chains or molecules. In a limit that is rich in one of the host's elements, the monolayer sets the other's, and no further compound is considered. A method in which the monolayer is unstable against its elements has no such limits. Heights count from the bent sheet, and nearest atoms are in Å from the defect's middle, with z along the normal. Moments are Hirshfeld's. A small v is a vacancy.", "notes": ["HSE06 suits metals poorly, so its formation energies that rest on metallic Pd are less sure, though the levels don't rest on that. In HSE06, r²SCAN+rVV10 and rev-vdW-DF2 that metal has a cohesion of about 3.0, 4.4 and 4.0 eV an atom.", "At the charge +2, r²SCAN+rVV10 didn't hold a further hole at the defect.", "In r²SCAN+rVV10 the level to the charge -2 lies well inside the conduction band, and isn't listed.", "In HSE06 the charge -1 is stable over less than 0.15 eV, which is within the method's error."], "host_values": {"lattice_constants_Å": {"HSE06": [5.681, 5.846], "r²SCAN+rVV10": [5.642, 5.846], "rev-vdW-DF2": [5.678, 5.882]}, "bonds_in_HSE06_Å": {"Se–Se": [2.37], "Pd–Se": [2.43, 2.44]}, "band_gap_eV": {"HSE06": 2.21, "screened hybrid": 2.8, "r²SCAN+rVV10": 1.61, "rev-vdW-DF2": 1.39, "r²SCAN+rVV10 with spin–orbit coupling": 1.6, "G₀W₀ from r²SCAN, on HSE06's structure": 2.54}, "valence_band_from_the_vacuum_eV": {"HSE06": -5.97, "screened hybrid": -6.3, "r²SCAN+rVV10": -5.61, "rev-vdW-DF2": -5.6, "r²SCAN+rVV10 with spin–orbit coupling": -5.61}, "static_screening_length_in_r²SCAN+rVV10_Å": 28.5, "formation_energy_eV_per_formula_unit": {"HSE06": -1.3, "r²SCAN+rVV10": -0.51, "rev-vdW-DF2": -0.38}}, "formation_energy_when_neutral_eV": {"from bcc K": {"HSE06": -0.88, "r²SCAN+rVV10": -1.22, "rev-vdW-DF2": -1.07}}, "energy_released_as_the_free_neutral_atom_joins_the_sheet_eV": {"HSE06": 1.72, "r²SCAN+rVV10": 2.14, "rev-vdW-DF2": 1.9}, "charge_with_the_Fermi_level_at_mid_gap": {"HSE06": "+1", "screened hybrid": "+1", "r²SCAN+rVV10": "+1", "rev-vdW-DF2": "+1"}, "charges_stable_within_the_gap": {"HSE06": [1, 0, -1], "screened hybrid": [1, 0, -1]}, "charge_transition_levels": [{"transition": "(+1/0)", "from_the_vacuum_eV": {"HSE06": -4.52, "screened hybrid": -4.65, "r²SCAN+rVV10": -4.63, "rev-vdW-DF2": -4.73, "r²SCAN+rVV10 with spin–orbit coupling": -4.64}, "above_the_valence_band_eV": {"HSE06": 1.45, "screened hybrid": 1.65, "r²SCAN+rVV10": 0.98, "rev-vdW-DF2": 0.86, "r²SCAN+rVV10 with spin–orbit coupling": 0.97}, "below_the_conduction_band_eV": {"HSE06": 0.76, "screened hybrid": 1.15, "r²SCAN+rVV10": 0.63, "rev-vdW-DF2": 0.53, "r²SCAN+rVV10 with spin–orbit coupling": 0.63}}, {"transition": "(0/-1)", "from_the_vacuum_eV": {"HSE06": -3.8, "screened hybrid": -3.85, "r²SCAN+rVV10": -3.85, "rev-vdW-DF2": -4.04, "r²SCAN+rVV10 with spin–orbit coupling": -3.85}, "above_the_valence_band_eV": {"HSE06": 2.17, "screened hybrid": 2.45, "r²SCAN+rVV10": 1.77, "rev-vdW-DF2": 1.56, "r²SCAN+rVV10 with spin–orbit coupling": 1.76}, "below_the_conduction_band_eV": {"HSE06": 0.04, "screened hybrid": 0.35, "r²SCAN+rVV10": -0.15, "rev-vdW-DF2": -0.17, "r²SCAN+rVV10 with spin–orbit coupling": -0.15}}], "agreement_of_the_methods": "HSE06, r²SCAN+rVV10 and rev-vdW-DF2 agree on the sign of the formation energy from the elements, and span 0.34 eV, or 28% of the largest. HSE06, screened hybrid, r²SCAN+rVV10 and rev-vdW-DF2 agree on its charge at mid-gap. From the vacuum, the 4 functionals' (+1/0) levels span 0.21 eV, or 9% of HSE06's gap. From the vacuum, the 4 functionals' (0/-1) levels span 0.24 eV, or 11% of HSE06's gap.", "states": [{"charge": 1, "method": "HSE06", "net_spin_μB": 0, "structure": "One K lies 2.08 Å beyond the sheet's outer plane of atoms, in a hollow, with 3 Se at 3.34, 3.38 and 3.64 Å and 2 Pd at 3.41 and 3.62 Å.", "Bader_charges_e": ["K +0.90"], "one_electron_levels_in_the_gap_eV": {"HSE06": ["2.11 (×2): empty, 57% on Se, 43% on Pd"], "r²SCAN+rVV10 with spin–orbit coupling": ["1.50 (×4): empty"]}, "charge_correction_eV": 0.87, "nearest_atoms": ["K 0.00 0.00 2.79", "Se -2.43 0.87 0.67", "Se 1.69 -2.06 0.72", "Pd 1.07 1.57 -0.04", "Pd -1.80 -1.37 -0.04", "Se 0.44 -0.68 -0.76"]}, {"charge": 0, "method": "HSE06", "net_spin_μB": 1, "structure": "One K lies 1.88 Å beyond the sheet's outer plane of atoms, in a hollow, with 4 Se at 3.17, 3.30, 3.55 and 3.80 Å and 2 Pd at 3.35 and 3.45 Å. Of the host's atoms, these have drawn apart: Se–Se from 2.37 to 2.90 Å. The sheet bends by 0.2 Å across the cell.", "largest_moments_μB": ["Se 0.42", "Se 0.41"], "Bader_charges_e": ["K +0.87"], "one_electron_levels_in_the_gap_eV": {"HSE06": ["1.00: up, filled, 84% on Se, 16% on Pd"], "r²SCAN+rVV10 with spin–orbit coupling": ["0.93: filled"]}, "nearest_atoms": ["K 0.00 0.00 2.54", "Se 1.81 -2.13 1.05", "Se -2.45 0.94 0.53", "Pd 0.99 1.62 -0.22", "Pd -1.82 -1.31 -0.09", "Se 0.35 -0.61 -0.94"], "next_states_found": [{"higher_by_eV": {"HSE06": 0.06}, "net_spin_μB": 1, "structure": "One K lies 1.86 Å beyond the sheet's outer plane of atoms, with 2 Pd at 3.14 and 3.62 Å and 4 Se at 3.30, 3.35, 3.49 and 3.71 Å. The sheet bends by 0.2 Å across the cell."}, {"higher_by_eV": {"HSE06": 0.06}, "net_spin_μB": 1, "structure": "One K lies 2.01 Å beyond the sheet's outer plane of atoms, with 2 Pd at 3.21 and 3.83 Å and 4 Se at 3.33, 3.40, 3.46 and 3.64 Å. Of the host's atoms, these have drawn apart: Se–Se from 2.37 to 2.84 Å."}]}, {"charge": -1, "method": "HSE06", "net_spin_μB": 0, "structure": "One K lies 1.63 Å beyond the sheet's outer plane of atoms, with 4 Se at 3.09, 3.32, 3.47 and 3.63 Å and 2 Pd at 3.23 and 3.32 Å. Of the host's atoms, these have drawn apart: Se–Se from 2.37 to 3.79 Å. The sheet bends by 0.5 Å across the cell.", "Bader_charges_e": ["K +0.84"], "one_electron_levels_in_the_gap_eV": {"HSE06": ["0.43: filled, 78% on Se, 19% on Pd", "1.00: filled, 83% on Se, 16% on Pd"], "r²SCAN+rVV10 with spin–orbit coupling": ["0.38 (×2): filled", "0.91 (×2): filled"]}, "charge_correction_eV": 0.59, "nearest_atoms": ["K 0.00 0.00 2.34", "Se 2.17 -2.10 1.70", "Pd -1.83 -1.06 -0.10", "Se -2.44 1.20 0.43", "Pd 0.98 1.80 -0.28", "Se 0.28 -0.38 -1.10", "Se 3.09 1.02 0.71"], "next_states_found": [{"higher_by_eV": {"HSE06": 0.37}, "net_spin_μB": 2, "structure": "One K lies 1.88 Å beyond the sheet's outer plane of atoms, with 2 Pd at 3.16 and 3.65 Å and 4 Se at 3.19, 3.35, 3.42 and 3.48 Å. Of the host's atoms, these have drawn apart: Se–Se from 2.37 to 2.85 Å and Se–Se from 2.37 to 2.89 Å. The sheet bends by 0.2 Å across the cell."}, {"higher_by_eV": {"HSE06": 0.37}, "net_spin_μB": 2, "structure": "One K lies 1.78 Å beyond the sheet's outer plane of atoms, in a hollow, with 4 Se at 3.16, 3.21, 3.47 and 3.76 Å and 2 Pd at 3.27 and 3.38 Å. Of the host's atoms, these have drawn apart: Se–Se from 2.37 to 2.90 Å. The sheet bends by 0.3 Å across the cell."}]}], "lowest_neutral_shapes_of_the_search": [{"method": "r²SCAN+rVV10, roughly, in the small cell", "above_the_lowest_eV": 0.0, "net_spin_μB": 1, "structure": "One K lies 1.85 Å beyond the sheet's outer plane of atoms, in a hollow, with 4 Se at 3.18, 3.26, 3.53 and 3.73 Å and 2 Pd at 3.28 and 3.45 Å. Of the host's atoms, these have drawn apart: Se–Se from 2.39 to 2.90 Å. The sheet bends by 0.2 Å across the cell."}, {"method": "r²SCAN+rVV10, roughly, in the small cell", "above_the_lowest_eV": 0.04, "net_spin_μB": 1, "structure": "One K lies 1.96 Å beyond the sheet's outer plane of atoms, in a hollow, with 2 Pd at 3.17 and 3.73 Å and 4 Se at 3.30, 3.35, 3.45 and 3.59 Å. Of the host's atoms, these have drawn apart: Se–Se from 2.39 to 2.84 Å."}, {"method": "r²SCAN+rVV10, roughly, in the small cell", "above_the_lowest_eV": 0.14, "net_spin_μB": 1, "structure": "One K lies 1.86 Å beyond the sheet's outer plane of atoms, in a hollow, with 2 Pd at 3.17 and 3.51 Å and 4 Se at 3.24, 3.29, 3.55 and 3.73 Å."}], "run_times": ["r²SCAN+rVV10 single point in our DFT code (48 atoms): 26 s on 4 vCPUs (AMD EPYC).", "r²SCAN+rVV10 rough relaxations of the search, up to eight in turn, in our DFT code, 20 runs (49 atoms): 151 to 5,914 s each on 4 vCPUs (AMD EPYC, Intel Xeon).", "relaxations with a learned potential, and not DFT (49 atoms): 9 s on one shared H100.", "relaxations with the learned potential PET-MAD, and not DFT (49 atoms): 275 s on 16 vCPUs (AMD EPYC).", "r²SCAN+rVV10 single point in our DFT code, 5 runs (72 to 73 atoms): 30 to 336 s each on 16 vCPUs (AMD EPYC, Intel Xeon).", "r²SCAN+rVV10 relaxation in our DFT code, 13 runs (73 atoms): 111 to 1,940 s each on 16 vCPUs (AMD EPYC, Intel Xeon).", "HSE06 single point in our DFT code (72 atoms): 16 s on one H200.", "HSE06 relaxation in our DFT code, 10 runs (73 atoms): 12 to 29 s each on one H100.", "HSE06 search for a lower electronic state in our DFT code, 4 runs (73 atoms): 26 to 39 s each on one H100.", "r²SCAN+rVV10 search for a lower electronic state in our DFT code, 4 runs (73 atoms): 219 to 391 s each on 16 vCPUs (Intel Xeon).", "screened hybrid single point in our DFT code (72 atoms): 26 s on one H200.", "screened hybrid single point with a search for a lower electronic state in our DFT code, 3 runs (73 atoms): 34 to 66 s each on one H100.", "rev-vdW-DF2 single point in our DFT code (72 atoms): 23 s on 16 vCPUs (AMD EPYC).", "rev-vdW-DF2 relaxation with a search for a lower electronic state in our DFT code, 3 runs (73 atoms): 104 to 422 s each on 16 vCPUs (Intel Xeon).", "r²SCAN+rVV10 spin–orbit single point in our DFT code (72 atoms): 11 s on one H200.", "r²SCAN+rVV10 spin–orbit single point with a search for a lower electronic state in our DFT code, 3 runs (73 atoms): 17 to 25 s each on one H100."]}